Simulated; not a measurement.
{"film": "amorphous In–Zn oxide (In:Zn = 1:1)", "defect": "two H in an oxygen vacancy", "method": "Plane-wave PAW DFT in VASP 6.6.1, with the potentials In_d, Ga_d_GW, Zn, O and H, at 450 eV, in a periodic amorphous cell of about 72 metal atoms, made self-consistent at the one k-point (¼, ¼, ¼). Each run begins with a rough one in PBEsol, which in a charged cell gives a BRMIX warning, as it starts from neutral atoms. Every run is a single point at a structure that r²SCAN relaxed in our DFT code, in a cell that a learned potential had quenched. A defect's structure is a minimum from a search about one site. It needn't be the lowest there, nor its charge the stable one. The cell has one defect for about 100 O, and a uniform background cancels any charge. Its O are matched to the perfect film's by the least movement, which also names any vacant site, and a distance from the defect is from the nearest of that site and its H. r²SCAN and LAK are meta-GGAs, and HSE06 is a screened hybrid. A shift is a core electron's binding energy, as XPS sees it, less its element's mean in the perfect cell. An initial-state shift has no hole, and is that of the depth of r²SCAN's 1s level, for the metals too. A shift with the hole comes from the cost in total energy of taking an electron from one atom's O 1s, In 3d, Ga 2p or Zn 2p shell and out of the cell, while the valence electrons relax, without spin, and the atoms and the other core electrons are held. That cost less the 1s level's depth is set against its mean over eight O, or two atoms of that metal, drawn at random from the perfect cell, and the difference is added to the initial-state shift. A defect's cell is aligned with the perfect one on the levels of the half of the atoms that lie furthest from the defect. The atoms described are any hydroxyl's O, the nearest metal to any H on metal and, where electrons are trapped, the nearby metal or pair of metals whose spheres gain most s electrons in r²SCAN. Beside an H, those must also match the metals that hold the electrons in our DFT code. If that leaves no O or no metal, the most changed one is added, which is that within 4 Å whose 1s level the defect moves most, up or down. In, Ga and Zn count as bonded to O within 2.65, 2.35 and 2.5 Å, and to H within 2.45, 2.2 and 2.25, and H to O within 1.3.", "film's_making": "The film is modelled by 7 cubic, periodic and stoichiometric cells of 162 atoms, with no surface and no hydrogen of their own. A learned potential cooled each from a melt, at 10 K/ps from 1,900 to 700 K, at no pressure. 5 more of this film's cells were dropped for beginning to crystallise. r²SCAN relaxed the cells to zero pressure, though a cube keeps a shear stress of about 1 GPa, and aged them: it put a vacancy (neutral, and +2) or a proton at each O, or a hydride beside each metal atom, relaxed, undid that and relaxed again, and kept any form that was over 0.04 eV lower with no O–O or metal–metal bond. A wider search can still find lower ones. A sputtered or ALD film isn't made so, and its structure may differ.", "known_errors": "An initial-state shift can have the wrong sign beside a defect: in our first 450 or so defects, r²SCAN's hole added 0.4 to 1.0 eV at a hydroxyl, and took 0.3 to 1.0 eV from a metal with trapped electrons, 0.2 ± 0.1 from a hydride's metal and 0.1 ± 0.2 from an O beside a vacancy. Beside a charged defect that was alone, with no free carriers, the shifts would be roughly 0.2 eV higher for each positive charge and lower for each negative one, which can be 100% of them, and that isn't added. The few drawn atoms leave the zero of the shifts with a hole unsure by about 0.04 eV, or 8% of a shift of 0.5 eV. In five defects' cells, a cutoff of 600 eV or four k-points moved r²SCAN's shifts by at most 0.01 eV, or 2% of their mean size. Between gases, such shifts were within about 5% of those of PySCF with all electrons, though each metal had only two or three gases. No larger cell was tried, and no second code has repeated a film.", "lab_check": "Against hydroxyls' measured O 1s shifts in eight crystalline hydroxides and oxyhydroxides, r²SCAN's were 14% (0.16 eV) off on average, mostly too small, which passes our bar of 25%. LAK's and HSE06's were 12% off. In amorphous InGaZnO₄, ZnGa₂O₄ and ZnAl₂O₄, seven separations of O 1s from a metal's line, less the same in that metal's own oxide, were 92% (0.23 eV) off in r²SCAN, which misses that bar, though the sources themselves scatter by 0.1 to 0.3 eV. The shifts of metal–metal bonds in GaSe and InSe had the right sign and were 33% too small, but are too few for a test. No shift at a vacancy or a hydride was checked.", "series": "XPS shifts: pairs of H in oxygen vacancies in amorphous In–Zn oxide (In:Zn = 1:1)", "cell": {"name": "cell 3, site 139", "atoms_with_no_defect": "In36 Zn36 O90", "side_Å": 12.68, "film's_density_g/cm³": 6.32}, "charge": "+2", "hydrogen_is": "one H on metal and a hydroxyl", "metals_about_the_vacant_site_in_the_perfect_film": "In3Zn", "atoms_within_4_Å_of_the_defect_or_described_below,_by_their_numbers_in_this_cell,_xyz_in_Å": "the vacant site: 0.30 0.01 0.01; H 161: 0.00 0.00 0.00; H 162: -0.50 3.18 1.13; O 129: -0.25 3.76 0.38; Zn 37: -1.37 0.75 0.68; O 134: -1.05 1.85 2.23; In 35: 0.02 0.91 -1.95; In 7: 0.29 -2.16 -0.54; Zn 44: -2.49 3.21 2.24; O 150: 2.07 1.27 -1.32; Zn 39: 0.82 1.88 2.87; In 0: 1.69 3.20 -0.28; O 112: -1.81 5.02 2.45; O 111: 0.34 -1.11 -2.41; O 136: -1.94 1.49 -1.14; In 2: 3.03 0.01 0.00; In 31: -1.51 3.58 -1.40; O 145: 2.13 2.00 1.40; O 97: 0.36 -2.46 1.53; O 78: 2.46 -1.98 -0.35; O 95: -2.54 -0.54 1.46; In 18: 0.10 5.41 3.24; Zn 58: -2.03 5.94 0.77; Zn 45: -1.16 -1.60 2.49; O 92: 1.82 5.24 2.18; O 73: -1.84 -2.58 -0.90; O 156: 0.77 3.38 4.21; O 117: -3.03 4.69 -0.50; O 88: 0.36 3.07 -2.14; Zn 61: -3.22 -1.49 -0.08; O 140: -4.06 2.47 1.46; O 109: 3.37 -0.42 2.00; Zn 71: -1.45 -2.06 -2.75; O 131: -0.28 -5.83 0.45; Zn 56: -2.00 1.18 3.97; O 91: -2.75 3.16 4.21; In 30: 2.71 -2.59 1.73; Zn 46: 1.71 -6.23 0.68; O 143: 2.57 5.07 -0.56", "about_this_form": ["This form is a minimum in r²SCAN, but not in HSE06. Relaxing it in HSE06 in our DFT code led to another structure, with a move of 1.1 Å and a formation energy about 0.1 eV lower. All values here, HSE06's included, are at r²SCAN's structure."], "atoms": [{"line": "O 1s of atom 129", "is": "a hydroxyl's O", "neighbours_(and_how_many_O_each_metal_has)": "In at 2.12 Å (5 O), In at 2.18 Å (5 O); H at 0.978 Å", "from_the_defect_Å": 0.98, "in_the_perfect_film": "In at 2.07 Å (5 O), In at 2.09 Å (5 O), Zn at 2.27 Å (5 O)", "moved_from_there_Å": 0.35, "initial-state_shift_in_r²SCAN_eV": 0.64, "of_which_the_change_from_the_perfect_film_eV": 1.17, "shift_with_the_hole_eV": {"r²SCAN": 1.31, "LAK": 1.5, "HSE06": 1.35}}, {"line": "Zn 2p of atom 37", "is": "the nearest metal to an H on metal", "neighbours": "O at 1.91, 1.93 and 2.04 Å; H at 1.70 Å; nearest metal Zn at 2.97 Å", "from_the_defect_Å": 1.7, "in_the_perfect_film": "O at 1.93, 1.96, 1.97 and 2.07 Å; nearest metal Zn at 2.82 Å", "moved_from_there_Å": 0.12, "initial-state_shift_in_r²SCAN_eV": 0.88, "of_which_the_change_from_the_perfect_film_eV": 0.94, "shift_with_the_hole_eV": {"r²SCAN": 0.44, "LAK": 0.42, "HSE06": 0.47}}], "other_atoms_within_4_Å": {"columns": "the atom (and its neighbours), its distance from the defect in Å, its initial-state shift in r²SCAN, and the change in that from the perfect film, in eV", "rows": ["O 134 (Zn4) 1.81 0.33 0.57", "In 35 (5 O and 1 H, was 6 O) 2.15 0.41 0.37", "In 7 (5 O and 1 H, was 6 O) 2.24 -0.03 0.41", "Zn 44 (4 O, was 5 O) 2.28 0.12 0.40", "O 150 (In4) 2.54 0.62 0.28", "Zn 39 (4 O) 2.54 -0.15 0.11", "In 0 (5 O) 2.60 0.45 0.13", "O 112 (InZn3) 2.62 0.15 0.22", "O 111 (In3Zn) 2.67 0.33 0.40", "O 136 (In3Zn) 2.70 0.78 0.29", "In 2 (5 O) 2.73 0.65 0.27", "In 31 (5 O) 2.75 0.13 0.37", "O 145 (In3Zn) 2.90 0.19 -0.12", "O 97 (In2Zn2) 2.90 0.29 0.28", "O 78 (In3Zn) 2.96 0.27 0.28", "O 95 (InZn3) 2.98 -0.02 0.19", "In 18 (5 O) 3.13 -0.30 0.04", "Zn 58 (4 O) 3.17 -0.21 0.01", "Zn 45 (4 O) 3.17 -0.04 0.10", "O 92 (In2Zn) 3.28 -0.18 -0.08", "O 73 (In2Zn2) 3.30 0.17 0.07", "O 156 (In2Zn2) 3.34 -0.14 0.06", "O 117 (InZn3) 3.36 0.39 0.22", "O 88 (In4) 3.38 0.06 0.22", "Zn 61 (4 O) 3.55 0.01 0.05", "O 140 (In2Zn2) 3.64 0.22 0.23", "O 109 (In4) 3.69 -0.07 0.02", "Zn 71 (4 O) 3.73 -0.19 0.08", "O 131 (Zn4) 3.74 0.32 0.00", "Zn 56 (5 O) 3.79 0.19 0.36", "O 91 (InZn4) 3.81 -0.13 0.24", "In 30 (6 O) 3.95 -0.10 0.03", "Zn 46 (4 O) 3.97 -0.06 -0.12", "O 143 (In3Zn) 3.98 0.47 -0.06"]}, "initial-state_shifts_in_r²SCAN_of_the_cell's_88_O_other_than_a_hydroxyl's": {"mean_change_from_the_perfect_film_of_the_19_within_4_Å_eV": 0.17, "greatest_eV": {"here": 0.83, "at_the_same_sites_in_the_perfect_film": 0.83}, "number_over_+0.8_eV": {"here": 3, "at_the_same_sites_in_the_perfect_film": 1}}, "rough_addition_to_the_shifts_beside_the_defect_if_it_were_alone,_with_no_background_or_free_carriers,_as_a_point_charge_in_the_film's_calculated_static_permittivity_eV": 0.37, "mean_seconds_for_one_hole_on_16_vCPUs,_with_the_last_two_starting_from_r²SCAN's_orbitals": {"the start in PBEsol": 246, "r²SCAN": 586, "LAK": 617, "HSE06": 2333}, "run_times": ["r²SCAN ground state, with core levels and field gradients, in VASP, 2 runs (162 to 163 atoms): 620 to 647 s each on 16 vCPUs (AMD EPYC, Intel Xeon).", "single points with a core hole in r²SCAN, then LAK, then HSE06, in VASP, 2 runs (163 atoms): 3,528 to 4,041 s each on 16 vCPUs (AMD EPYC, Intel Xeon).", "LAK ground state, with core levels and field gradients, in VASP (163 atoms): 787 s on 16 vCPUs (Intel Xeon).", "HSE06 ground state, with core levels and field gradients, in VASP (163 atoms): 2,024 s on 16 vCPUs (AMD EPYC)."]}